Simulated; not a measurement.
{"property": "XPS core-level shifts at a defect", "host": "bixbyite Y₂O₃", "formula": "Y2O3", "space_group": "Ia-3", "defect": "Si on a site of Y", "symbol": "Si_Y(+1)", "charge": 1, "series": ["Core-level shifts of the host's atoms around a guest on a site of Y in bixbyite Y₂O₃"], "method": "Every value is calculated by DFT, and not measured, in the plane-wave PAW program VASP 6.6.1. The cell has 160 sites, on a lattice from r²SCAN in our DFT code, with one mean-value k-point, a cutoff of 410 eV and the PAW files O, Si_GW and Y_sv. The start is the lowest state of this charge in an earlier search of many sites, shapes and spins, in r²SCAN and HSE06. Its relaxation is in the meta-GGA r²SCAN, as a closed shell. That state's bonds, charges and core levels are used to choose at most three atoms, within 5.5 Å of the defect. On that structure, r²SCAN, the screened hybrid HSE06 and the GGA PBEsol give each one's binding energy as the difference of two total energies (ΔSCF), without and with a whole core hole. Its electron leaves the cell, the valence electrons relax, and the atoms and the other core electrons are held. The hole has no spin, and there is no spin–orbit coupling. Such an energy holds a constant of the PAW file, so only its shift is given, from a reference in the same supercell. Our own code aligns each cell with the perfect one by its far atoms' core levels, and takes out the potential of a charged defect's images, as Kumagai and Oba's point charges (Phys. Rev. B 89, 195205) in the crystal's calculated static permittivity. Bader charges are from critic2, with the smooth valence density summed in the whole density's basins, so they can differ from all-electron ones. The warm-ups start from neutral atoms' density, which in a charged cell draws a harmless warning from VASP's mixer (BRMIX).", "definitions": "A positive shift is to a higher binding energy. It's that between two peaks of one sample, with one Fermi level, in the limit of few defects. A defect that moves the Fermi level also moves all the peaks together, which isn't counted. A charged defect's own potential is counted, with no screening by free carriers or by a nearby defect of the other sign. The initial-state part is from the Kohn–Sham core level in the ground state, and the screening part is the rest, which is negative where the electrons screen the hole better than at the reference. The final state is the one that an SCF with a closed shell reached, and there are no satellites, widths or intensities. Few atoms lie beside a dilute defect, so a shift doesn't show that its peak could be seen. A small v is a vacancy.", "lab_check": "This method missed its lab check, whose mark was a mean miss of 25%. On 36 shifts of a host's atom with one or two known bonds changed, r²SCAN's mean miss was 0.63 eV, or 56% of the measured shifts' mean size (59% in HSE06 and 52% in PBEsol). Of the 34 that were measured at 0.3 eV or more, it gave 33 the right sign and 1 almost no shift, but it gave the smaller shift of Si–H in silicon the wrong sign. All are lines of O, C, Si, Ge or As, so no metal's line was checked, and none was measured at a lone defect in a bulk crystal. They are of the same bond at a surface, at an interface or in a film, where its strain, screening and charge differ. Our shift was too large in 13 of the 14 where our defect was charged (mostly O–H), and too small in 15 of the 22 where it was neutral. On 6 shifts between two forms of a guest, mostly in heavily doped or implanted samples, r²SCAN's mean miss was 2.55 eV (89%), with every sign right. Most of that miss is from two shifts in SiO₂ between forms of opposite charge, which it made about 2.5 times too large.", "known_error": "In our tests in r²SCAN, a cell about twice as large moved 35 shifts at 16 charged defects by a mean 0.02 eV (1.5% of their mean size) and at most 0.08, and 12 shifts at 6 neutral ones by a mean 0.04 eV (6%) and at most 0.15, at a deep defect in silicon. A cutoff of 600 eV with harder PAW files for the light elements moved 20 shifts by a mean 0.01 eV (0.7%). Like atoms' core levels in the perfect cells differ by up to 0.04 eV, and mostly by under 0.01, so a shift of under 0.1 eV means little. Searching 61 defects again, with three times the random moves, found a lower state at 7 of their 183 stable charges (4%).", "notes": ["Si's own line isn't given, as this defect is the reference for Si's other forms in this crystal."], "lines": [{"line": "O 1s", "atom": "O4", "which": "the O whose bonds the defect changes most, or one of several such, which is on or near a site of its own, 1.7 Å from the nearest part of the defect", "neighbours_in_r²SCAN": "1 Si at 1.69 Å and 3 Y at 2.44 to 2.50 Å", "Bader_charge_in_r²SCAN_e": -1.59, "against": "the line of O in the perfect crystal", "shift_eV": {"r²SCAN": 1.43, "HSE06": 1.45, "PBEsol": 1.31}, "agreement_between_methods": "The three methods agree on the sign. They span 0.14 eV, or 10% of their mean size.", "parts_in_r²SCAN_eV": {"initial_state": 1.02, "screening": 0.41}, "alignment_and_images_included_in_r²SCAN_eV": 0.22, "reference_sites_in_r²SCAN": [{"neighbours": "4 Y at 2.25 to 2.33 Å", "Bader_charge_e": -1.47}]}, {"line": "Y 3d", "atom": "Y18", "which": "of the Y at and around the defect, the one with the largest initial-state shift, which is on or near a site of its own, 4.0 Å from the nearest part of the defect", "neighbours_in_r²SCAN": "6 O at 2.20 to 2.68 Å", "Bader_charge_in_r²SCAN_e": 2.19, "against": "the line of Y on the same kind of site in the perfect crystal", "shift_eV": {"r²SCAN": 0.63, "HSE06": 0.65, "PBEsol": 0.59}, "shift_from_the_mean_line_of_all_its_sites_eV": {"r²SCAN": 0.6, "HSE06": 0.63, "PBEsol": 0.56}, "agreement_between_methods": "The three methods agree on the sign. They span 0.06 eV, or 10% of their mean size.", "parts_in_r²SCAN_eV": {"initial_state": 0.66, "screening": -0.03}, "alignment_and_images_included_in_r²SCAN_eV": 0.21, "reference_sites_in_r²SCAN": [{"share": 0.25, "neighbours": "6 O at 2.28 Å", "Bader_charge_e": 2.21, "shift_from_the_mean_eV": 0.08}, {"is_this_atom's": true, "share": 0.75, "neighbours": "6 O at 2.25 to 2.33 Å", "Bader_charge_e": 2.2, "shift_from_the_mean_eV": -0.03}]}, {"line": "O 1s", "atom": "O7", "which": "of the O at and around the defect, the one with the largest negative initial-state shift, which is on or near a site of its own, 3.0 Å from the nearest part of the defect", "neighbours_in_r²SCAN": "3 Y at 2.14 to 2.16 Å", "Bader_charge_in_r²SCAN_e": -1.42, "against": "the line of O in the perfect crystal", "shift_eV": {"r²SCAN": -0.33, "HSE06": -0.35, "PBEsol": -0.31}, "agreement_between_methods": "The three methods agree on the sign. They span 0.04 eV, or 12% of their mean size.", "parts_in_r²SCAN_eV": {"initial_state": -0.31, "screening": -0.02}, "alignment_and_images_included_in_r²SCAN_eV": 0.22, "reference_sites_in_r²SCAN": [{"neighbours": "4 Y at 2.25 to 2.33 Å", "Bader_charge_e": -1.47}]}], "structure_in_r²SCAN": {"shape": "One Si lies 0.36 Å from a 6-fold site of Y, with 4 O at 1.69 Å. The site of Y that holds Si is of kind 2 of 2, which has 6 O at 2.25 to 2.33 Å in the perfect crystal.", "largest_force_eV_per_Å": 0.03, "nearest_and_most_shifted_atoms": {"columns": "atom, x, y and z (Å from the defect's middle), Bader charge (e), and initial-state shift (eV; O 1s and Y 3d) from its own site in the perfect crystal, or for one of the defect's own atoms from its reference", "rows": ["Si1 0.000 0.000 0.000 +3.16 –", "O2 -0.846 -1.003 -1.059 -1.59 +0.83", "O3 -0.846 1.003 1.060 -1.59 +0.83", "O4 1.041 -0.917 0.966 -1.59 +1.02", "O5 1.041 0.918 -0.966 -1.59 +1.02", "O6 -1.829 1.780 -1.551 -1.42 -0.31", "O7 -1.829 -1.780 1.551 -1.42 -0.31", "Y8 -0.067 -2.334 2.674 +2.20 +0.12", "Y9 -0.067 2.335 -2.674 +2.20 +0.12", "Y10 -2.644 -2.619 -0.246 +2.20 +0.24", "Y11 -2.654 -0.090 2.620 +2.21 +0.39", "Y12 -2.644 2.620 0.246 +2.20 +0.24", "Y13 -2.654 0.090 -2.620 +2.21 +0.39", "Y14 2.617 0.036 2.659 +2.21 +0.42", "Y15 2.617 -0.036 -2.660 +2.21 +0.42", "Y16 2.623 2.664 -0.329 +2.21 +0.42", "Y17 2.623 -2.664 0.329 +2.21 +0.42", "Y18 0.044 2.989 2.632 +2.19 +0.66", "Y19 0.044 -2.989 -2.632 +2.19 +0.66"]}, "primitive_cell_Å": ["5.3045 5.3045 5.3045", "5.3045 -5.3045 -5.3045", "-5.3045 5.3045 -5.3045"], "supercell_matrix": [[-1, 1, 0], [0, -1, 1], [1, 2, 1]], "nearest_image_Å": 15}, "run_times": ["r²SCAN relaxation in VASP, with core levels and a triplet's single point (160 atoms): 1,591 s on 16 vCPUs (Intel Xeon).", "r²SCAN relaxation of the perfect cell in VASP, with core levels and Bader charges (160 atoms): 566 s on 16 vCPUs (AMD EPYC).", "r²SCAN single point in VASP, and its Bader charges in critic2, 2 runs (160 atoms): 645 to 779 s each on 16 vCPUs (AMD EPYC).", "r²SCAN single points without a core hole and with each, in VASP, from a semilocal warm-up, 3 runs (160 atoms): 897 to 4,444 s each on 16 vCPUs (AMD EPYC).", "HSE06 single point without a core hole, in VASP, from a semilocal warm-up, 2 runs (160 atoms): 3,844 to 4,170 s each on 16 vCPUs (AMD EPYC).", "HSE06 single point with a core hole, in VASP, from a semilocal warm-up, 6 runs (160 atoms): 2,924 to 4,084 s each on 16 vCPUs (AMD EPYC, Intel Xeon).", "PBEsol single points without a core hole and with each, in VASP, from a semilocal warm-up, 3 runs (160 atoms): 494 to 1,552 s each on 16 vCPUs (AMD EPYC).", "PBEsol single point without a core hole, in VASP, from a semilocal warm-up (160 atoms): 256 s on 16 vCPUs (AMD EPYC)."]}